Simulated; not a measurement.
{"formula": "C12H16MgO8", "space_group": "P2_1/c", "property": "electric field gradients and quadrupole couplings", "method": {"name": "r²SCAN+rVV10", "program": "dft", "known_error": "In our tests on 74 crystals, 83 quadrupole couplings of various elements lay typically 10% from the measured ones, and within 25% four times in five, though small ones can be far off."}, "notes": ["The gradients are for atoms at rest. Vzz is the tensor's principal value of largest size. A coupling is the size of eQVzz/h, for the isotope's tabulated quadrupole moment Q (Stone, IAEA, INDC(NDS)-0833, 2021). A site's number counts its element's sites in the structure's order.", "Our tests had no ²H. Where water or a CH₃, NH₃ or NH₄ group turns, a measured coupling is an average, and can be far smaller.", "The remaining notes are on the crystal's structure and ground state.", "The gap in r²SCAN+rVV10 is typically 20 to 30% too narrow, by our tests."], "caution": "Some of these results are doubtful; see the notes after them.", "values": {"sites": {"Mg": {"Vzz_1e21_V_per_m2": -1.06, "asymmetry": 0.26, "Vzz_axis": "at 17° to its shortest bond (to O)", "isotope": "25Mg", "quadrupole_coupling_size_MHz": 5.09, "highest_NQR_line_MHz": 1.51}, "H1": {"Vzz_1e21_V_per_m2": 3.22, "asymmetry": 0.14, "isotope": "2H", "quadrupole_coupling_size_MHz": 0.222, "highest_NQR_line_MHz": 0.175}, "H2": {"Vzz_1e21_V_per_m2": 2.5, "asymmetry": 0.08, "isotope": "2H", "quadrupole_coupling_size_MHz": 0.173, "highest_NQR_line_MHz": 0.133}, "H3": {"Vzz_1e21_V_per_m2": 2.79, "asymmetry": 0.09, "isotope": "2H", "quadrupole_coupling_size_MHz": 0.193, "highest_NQR_line_MHz": 0.149}, "H4": {"Vzz_1e21_V_per_m2": 2.64, "asymmetry": 0.08, "isotope": "2H", "quadrupole_coupling_size_MHz": 0.182, "highest_NQR_line_MHz": 0.141}, "H5": {"Vzz_1e21_V_per_m2": 2.72, "asymmetry": 0.1, "isotope": "2H", "quadrupole_coupling_size_MHz": 0.188, "highest_NQR_line_MHz": 0.146}, "H6": {"Vzz_1e21_V_per_m2": 2.75, "asymmetry": 0.09, "isotope": "2H", "quadrupole_coupling_size_MHz": 0.19, "highest_NQR_line_MHz": 0.147}, "H7": {"Vzz_1e21_V_per_m2": 2.87, "asymmetry": 0.09, "isotope": "2H", "quadrupole_coupling_size_MHz": 0.198, "highest_NQR_line_MHz": 0.153}, "H8": {"Vzz_1e21_V_per_m2": 2.88, "asymmetry": 0.07, "isotope": "2H", "quadrupole_coupling_size_MHz": 0.199, "highest_NQR_line_MHz": 0.152}, "C1": {"Vzz_1e21_V_per_m2": 3.91, "asymmetry": 0.33}, "C2": {"Vzz_1e21_V_per_m2": 4.05, "asymmetry": 0.12}, "C3": {"Vzz_1e21_V_per_m2": 4.54, "asymmetry": 0.08}, "C4": {"Vzz_1e21_V_per_m2": -3.36, "asymmetry": 0.46}, "C5": {"Vzz_1e21_V_per_m2": 2.23, "asymmetry": 0.2}, "C6": {"Vzz_1e21_V_per_m2": 2.17, "asymmetry": 0.18}, "O1": {"Vzz_1e21_V_per_m2": -11.6, "asymmetry": 0.82, "isotope": "17O", "quadrupole_coupling_size_MHz": 7.15, "highest_NQR_line_MHz": 1.95}, "O2": {"Vzz_1e21_V_per_m2": -13.4, "asymmetry": 0.52, "isotope": "17O", "quadrupole_coupling_size_MHz": 8.27, "highest_NQR_line_MHz": 2.37}, "O3": {"Vzz_1e21_V_per_m2": -15.8, "asymmetry": 0.93, "isotope": "17O", "quadrupole_coupling_size_MHz": 9.79, "highest_NQR_line_MHz": 2.62}, "O4": {"Vzz_1e21_V_per_m2": 17.9, "asymmetry": 0.77, "isotope": "17O", "quadrupole_coupling_size_MHz": 11.1, "highest_NQR_line_MHz": 3.05}}}, "structure": {"cell": {"a": 11.954, "b": 7.652, "c": 7.041, "beta": 92.95}, "sites": [["Mg", "2a", 0, 0, 0], ["H", "4e", 0.0917, 0.1775, 0.2608], ["H", "4e", 0.1996, 0.6045, 0.9134], ["H", "4e", 0.2065, 0.1935, 0.5426], ["H", "4e", 0.2345, 0.6973, 0.5334], ["H", "4e", 0.2601, 0.0942, -0.0019], ["H", "4e", 0.2915, 0.1991, 0.221], ["H", "4e", 0.366, 0.6904, 0.818], ["H", "4e", 0.4549, 0.1115, 0.8169], ["C", "4e", 0.1058, 0.648, 0.1567], ["C", "4e", 0.2142, 0.6647, 0.0544], ["C", "4e", 0.228, 0.1802, 0.1059], ["C", "4e", 0.3979, 0.542, 0.0757], ["C", "4e", 0.4233, 0.6052, 0.8973], ["C", "4e", 0.475, 0.0626, 0.678], ["O", "4e", 0.0257, 0.753, 0.603], ["O", "4e", 0.1017, 0.5348, 0.284], ["O", "4e", 0.1306, 0.0981, 0.1758], ["O", "4e", 0.3004, 0.5767, 0.1618]], "relaxed_in": "r²SCAN+rVV10", "starting_structure": "a measured one from the Crystallography Open Database"}, "ground_state": {"method": "r²SCAN+rVV10", "program": "dft", "energy_above_hull_meV_per_atom": 192, "magnetic_order": "none"}, "notes_on_the_results": {"notes": ["Where the asymmetry is near 1, Vzz's sign and axis say little.", "The remaining notes are on the crystal's structure and ground state.", "Its volume ends 6% smaller than in the measured structure from which it began."]}, "run_times": {"this_property": ["r²SCAN+rVV10 single point with electric field gradients (74 atoms, 72 k-points): 20 s on 16 vCPUs (AMD EPYC)."]}}